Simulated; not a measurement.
{"formula": "Y2V2Ge2C", "space_group": "I4/mmm", "property": "relaxed structure and formation energy", "method": {"name": "r²SCAN", "program": "dft", "known_error": "On magnetic metals in our tests, it missed measured formation enthalpies by 0.08 eV per atom and volumes by 2% on average. Its competing phases and elements may have used any of our builds. Put on one zero, their energies agreed within 0.13 meV per atom in nine of ten, but about one magnetic run in fifty ended in another state."}, "notes": ["A learned potential took the relaxation's first steps, and DFT finished it. No distortion of lower symmetry was looked for, except any that an order of spins or orbitals brings, so the crystal may be unstable against one.", "The hull is built from a list of measured and predicted phases of these elements, in the same method. Most of those were relaxed by a learned potential and then loosely by DFT, which in a few left the potential's cell as it was.", "In our tests the cohesive energies of 22 transition metals missed by 0.4 eV per atom on average, and a compound carries its elements' errors in proportion.", "The states at the Fermi level are averaged over about 0.1 eV.", "The formation energy is relative to hcp Y (ferromagnetic in r²SCAN, unlike the real metal; the moments lower that metal by about 40 meV per Y atom), bcc V, diamond Ge and graphite.", "Our list of phases has no other structure of this formula, so none was compared.", "r²SCAN can give a metal moments that are too large, or that the real one lacks, and can choose the wrong order."], "caution": "Some of these results are doubtful; see the notes after them.", "values": {"formation_energy_eV_per_atom": -0.797, "energy_above_hull_meV_per_atom": 7, "cohesive_energy_eV_per_atom": 5.5, "band_gap_eV": 0.0, "states_at_fermi_level_per_eV_per_atom": 0.55, "unenhanced_sommerfeld_coefficient_mJ_per_K2_per_mol_of_atoms": 1.3, "density_g_per_cm3": 5.9, "volume_Å3_per_atom": 17.58, "magnetic_order": "antiferromagnetic", "kind_of_order_is_decided_in_this_method": true, "net_moment_μB_per_formula_unit": 0.0, "dimensions_of_bonding": 3, "is_polar": false, "nearest_neighbours_Å": {"V–C": 2.04, "Y–C": 2.44, "V–Ge": 2.73}, "neighbours": {"Y": "1 C at 2.44 Å, 5 Ge (4 at 2.96 and 1 at 3.13 Å) and 4 V at 3.18 Å", "V": "2 C at 2.04 Å (180° apart), 4 Ge at 2.73 Å, 4 V at 2.89 Å and 4 Y at 3.18 Å", "Ge": "4 V at 2.73 Å and 5 Y (4 at 2.96 and 1 at 3.13 Å)", "C": "4 V at 2.04 Å and 2 Y at 2.44 Å [CV₄Y₂ octahedron]"}, "shortest_distances_of_other_pairs_Å": {"Ge–Ge": 3.62, "Y–Y": 3.82}, "lowest_mixture_of_other_formulas": [{"formula": "YGe", "space_group": "Cmcm", "share_of_atoms": 0.571, "formation_energy_eV_per_atom": -0.977, "structure_is_from": "the Materials Project"}, {"formula": "V2C", "space_group": "Pnma", "share_of_atoms": 0.429, "formation_energy_eV_per_atom": -0.572, "structure_is_by_analogy": true}], "energy_above_that_mixture_meV_per_atom": 7}, "structure": {"cell": {"a": 4.083, "c": 14.76}, "sites": [["Y", "4e", 0, 0, 0.1653], ["V", "4c", 0, 0.5, 0], ["Ge", "4e", 0, 0, 0.3774], ["C", "2a", 0, 0, 0]], "relaxed_in": "r²SCAN", "before_relaxation": {"source": "a calculated one from the Alexandria database", "space_group": "I4/mmm", "cell": {"a": 4.053, "c": 14.911}, "sites": [["Y", "4e", 0, 0, 0.1661], ["V", "4c", 0, 0.5, 0], ["Ge", "4e", 0, 0, 0.3786], ["C", "2a", 0, 0, 0]]}}, "notes_on_the_results": {"notes": ["The V₂C in the mixture lies 9 meV per atom below a measured form, which is in space group Pbcn (COD 1533881).", "In its magnetic order, a distortion shifts atoms by up to 0.03 Å, which is averaged out in the structure that is given."]}, "run_times": {"relaxation_and_ground_state": ["The learned potential PET-OMat, first guess at the structure, which DFT may not use (7 atoms): 8 s on 4 vCPUs (AMD EPYC).", "r²SCAN single point, 9 runs: from 6 s (7 atoms, 243 k-points, light settings) to 31 s (7 atoms, 800 k-points, spin-polarised) on 4 vCPUs (AMD EPYC), summing to 2.4 min.", "r²SCAN single point, 8 runs (spin-polarised): from 10 s (14 atoms, 144 k-points, light settings) to 73 s (28 atoms, 200 k-points) on 16 vCPUs (AMD EPYC), summing to 3.6 min.", "r²SCAN relaxation, 4 runs (spin-polarised): from 12 s (7 atoms, 400 k-points, 6 steps) to 2.0 min (28 atoms, 100 k-points, 7 steps) on 16 vCPUs (AMD EPYC), summing to 3.4 min.", "r²SCAN single point with band energies (28 atoms, 200 k-points, bands at 152 k-points, spin-polarised): 3.0 min on 16 vCPUs (AMD EPYC).", "Together these used 2.8 vCPU-hours."]}}